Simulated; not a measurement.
{"material": "amorphous Co₈₇Zr₇B₆", "nominal_atomic_percent": {"B": 6.0, "Co": 87.0, "Zr": 7.0}, "how_its_cells_were_made": "The learned potential PET-OMat-S 1.0 cooled 4 melts of about 100 atoms (starting temperature 2500 to 2800 K) at 69 to 77 K/ps, with its pressure corrected to DFT's, to 45% of their starting temperature, and then to 300 K in a few ps. VASP, in r²SCAN at one k-point, with collinear spin from a ferromagnetic start, then relaxed each glass's atoms and volume at 0 K. So fast a quench leaves more disorder than a real glass has, and the composition may really crystallise or unmix.", "cell": "Number 2 of 4. One cell's values scatter about the glass's.", "atoms_in_the_cell": {"B": 6, "Co": 88, "Zr": 7}, "structure": {"method": "A learned potential's quench, relaxed in r²SCAN by VASP.", "cubic_cell_side_angstrom": 10.459, "positions_angstrom": {"B": [[5.56, 5.99, 0.69], [9.49, 5.88, 3.43], [5.66, 8.76, 5.47], [0.48, 7.85, 9.22], [7.65, 0.29, 3.21], [5.19, 2.82, 1.48]], "Co": [[5.81, 1.17, 8.18], [1.08, 3.38, 4.9], [9.74, 0.15, 5.48], [6.28, 1.44, 0.12], [0.76, 9.29, 7.1], [8.74, 8.43, 10.0], [6.08, 1.12, 2.42], [6.38, 7.94, 0.41], [4.85, 4.8, 2.42], [3.56, 1.67, 7.48], [1.46, 1.16, 5.91], [1.83, 6.57, 10.23], [9.24, 3.77, 3.9], [0.38, 4.95, 8.48], [10.41, 1.41, 3.55], [7.61, 6.08, 10.43], [4.1, 7.11, 10.02], [10.06, 1.05, 7.61], [2.87, 4.12, 3.71], [7.55, 5.25, 4.46], [7.48, 3.44, 6.0], [6.53, 4.07, 0.65], [6.62, 5.46, 6.72], [7.67, 9.7, 5.14], [0.09, 7.79, 3.51], [2.43, 5.03, 6.11], [1.12, 1.9, 1.41], [4.73, 2.86, 9.79], [6.94, 9.84, 9.42], [1.81, 7.49, 5.43], [1.35, 9.66, 4.61], [2.37, 8.75, 9.07], [3.89, 4.87, 0.15], [1.71, 0.73, 8.34], [5.14, 4.35, 4.8], [6.74, 3.47, 3.17], [1.42, 10.09, 2.37], [7.72, 10.06, 1.18], [9.23, 3.19, 7.9], [7.01, 3.22, 8.72], [3.96, 8.49, 4.46], [9.75, 2.46, 5.8], [7.46, 7.54, 6.21], [2.42, 2.71, 9.62], [10.37, 9.86, 9.27], [0.67, 3.84, 2.55], [8.04, 1.72, 4.4], [3.27, 2.67, 5.46], [0.98, 4.28, 0.27], [6.25, 9.48, 7.17], [3.12, 8.9, 0.92], [2.3, 7.87, 2.9], [2.28, 1.6, 3.56], [8.95, 3.97, 10.08], [8.39, 1.22, 9.41], [4.45, 2.46, 3.34], [8.26, 5.4, 8.29], [4.48, 7.19, 2.08], [3.54, 6.2, 4.27], [8.59, 9.53, 7.6], [0.61, 8.4, 0.8], [1.53, 6.94, 7.64], [8.25, 7.4, 4.04], [0.1, 2.1, 9.74], [9.77, 8.27, 5.63], [5.21, 9.87, 0.81], [2.8, 5.07, 8.59], [8.79, 4.95, 1.77], [3.88, 0.46, 9.48], [3.72, 1.22, 1.24], [9.97, 0.05, 1.01], [1.78, 0.19, 0.07], [5.75, 6.73, 4.57], [9.32, 9.69, 3.2], [9.5, 7.38, 7.9], [0.36, 6.21, 1.79], [4.86, 8.92, 8.99], [6.82, 6.14, 2.32], [1.1, 5.71, 4.03], [2.97, 3.34, 1.54], [2.56, 5.69, 1.94], [9.86, 6.26, 10.15], [6.97, 7.53, 8.51], [7.77, 1.24, 6.88], [1.37, 3.08, 7.38], [5.71, 5.42, 9.1], [8.75, 7.61, 1.72], [3.83, 10.26, 3.06]], "Zr": [[9.82, 5.43, 6.01], [3.42, 9.75, 6.66], [4.74, 3.79, 7.3], [6.29, 8.81, 3.02], [5.62, 0.99, 5.2], [8.62, 2.23, 1.64], [4.43, 6.94, 7.03]]}}, "density": {"method": "The volume that VASP's r²SCAN gave after the learned potential's quench.", "known_error": "Against 31 measured amorphous metals it was 3% high on average, and its root-mean-square error in a change was 9%.", "g_per_cm3": 8.55}}